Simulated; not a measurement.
{"formula": "IrSb3", "space_group": "Im-3", "property": "the gap in a hybrid made for molecules, with unscreened exchange at long range", "method": {"name": "a long-range corrected hybrid, starting from the crystal as relaxed in r²SCAN", "program": "dft", "settings": {"hybrid": "LC-wPBE"}, "run_in": "LC-ωPBE", "as_run": ["The DFT code calculated the crystal as relaxed in r²SCAN, with no atom moved, in LC-ωPBE, which has no exact exchange at short range and 100% at long range, on PBE."], "in_general": "CAM-B3LYP (Yanai et al., 2004) and LC-ωPBE (Vydrov and Scuseria, 2006) lack a crystal's screening. Spin–orbit coupling and zero-point motion are left out. Allowing for those, in our tests CAM-B3LYP's gaps were 1 to 3 eV too wide in semiconductors and main-group oxides, and LC-ωPBE's 4 to 5, reaching 5 and 7 with partly filled d shells. CAM-B3LYP was within about 1 eV in alkali halides and alkaline-earth fluorides. The DFT code gives the levels and the moments. Our own scripts find the band edges, taking levels between the k-mesh's points from a like hybrid of shorter range."}, "notes": ["The DFT code calculated the crystal as relaxed in r²SCAN, with no atom moved, in LC-ωPBE, which has no exact exchange at short range and 100% at long range, on PBE."], "values": {"band_gap_by_LC-ωPBE_in_eV": 4.7}, "structure": {"cell": {"a": 9.327}, "sites": [["Ir", "8c", 0.25, 0.25, 0.25], ["Sb", "24g", 0, 0.1534, 0.3397]], "relaxed_in": "r²SCAN", "starting_structure": "a measured one from the Crystallography Open Database"}, "notes_on_the_results": {"notes": ["Band gap (LC-ωPBE): 4.70 eV, indirect, from Γ to P. The least direct gap is 4.79 eV, at Γ. r²SCAN's own gap is 0.36 eV, and direct."]}, "run_times": {"this_calculation": ["LC-ωPBE single point (16 atoms, 32 k-points): 56 s on 16 vCPUs (AMD EPYC).", "The DFT code, double-range-separated hybrid single point with band energies (16 atoms, 32 k-points, bands at 1 k-point): 1.7 min on 16 vCPUs (AMD EPYC).", "Together these used 43 vCPU-minutes."]}}